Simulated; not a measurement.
{"formula": "CaS", "space_group": "Fm-3m", "property": "point defect", "of": {"defect": "Ca vacancy"}, "method": {"name": "HSE06 supercell at one k-point, with the atoms held where r²SCAN left them after a search in PBEsol, and corrected for its size", "program": "VASP 6.6.1, with our DFT code for the band gap and the permittivities, and pydefect 0.10.1 for the correction", "known_error": "This sort of defect wasn't checked systematically, but donors' levels deeper than 0.1 eV were 0.3 eV from measured ones on average, and anion vacancies' 0.5 eV; it binds localised holes less deeply than our study in r²SCAN, by up to 2 eV in the widest gaps."}, "notes": ["At a charge of 0 or above, the vacancy's holes can bond the anions around it in many ways. So further starting structures brought those anions together, or moved one towards the empty site. The most promising new structures, if any, were also relaxed in r²SCAN, and count where it finds them clearly lower. A still lower one isn't ruled out.", "Only the nearest neighbours are listed, so longer bonds may be left out.", "The remaining notes are on the crystal's structure and ground state.", "The gap in r²SCAN is typically 20 to 30% too narrow, by our tests."], "caution": "Some of these results are doubtful; see the notes after them.", "structure": {"cell": {"a": 5.696}, "sites": [["Ca", "4a", 0, 0, 0], ["S", "4b", 0.5, 0.5, 0.5]], "relaxed_in": "r²SCAN", "starting_structure": "a measured one from the Crystallography Open Database"}, "values": {"host_band_gap_eV": 3.42, "stable_charges": null, "transition_levels": [{"charges": "+2/-2", "above_valence_band_eV": null, "below_conduction_band_eV": null}]}, "ground_state": {"method": "r²SCAN", "program": "our DFT code", "energy_above_hull_meV_per_atom": 0, "magnetic_order": "none"}, "notes_on_the_results": {"notes": ["Charges from +4 to −2 were calculated, in a supercell of 54 atoms whose images lie 12.1 Å apart. There, at one mean-value k-point, away from Γ, VASP relaxed 31 defect structures with PBEsol, and then, with r²SCAN, the best at each charge that the defect held. A relaxation stops, often at its first step in the second functional, once it is predicted to gain under 4 meV more in the first or 8 meV in the second, and that gain is counted. One that runs out of steps may have up to 50 meV left. The size correction (after Kumagai and Oba) uses a static permittivity of 10.8.", "VASP then ran HSE06 on seven of the defect's structures and on the perfect cell, with the atoms held. Those are the states that were stable in r²SCAN or might become so, and the hybrid hasn't tested any other charge. The valence-band top is the perfect cell's highest level, moved by r²SCAN's step from its k-point to the true top, and the gap of 3.4 eV is HSE06's by our DFT code.", "As the Fermi level rises through the gap, the defect's charge seems to go from +2 to −2. (+2/−2) isn't settled: at a charge of −1, the study in r²SCAN, with self-interaction taken out, traps its hole, and the hybrid binds it less than that study does, and by under 0.6 eV if at all, on a structure from that study. Whatever that state's energy, the charges 0 and −2 cross 0.70 eV above the valence-band top and 2.71 eV below the conduction-band bottom. The charge of +2 may not be stable at all, since the state at a charge of −1 may lie lower.", "Counting from the valence-band top, the study from r²SCAN's energies, in the same gap, has (+2/−1) unsettled at 0.54 eV; (−1/−2) at 1.01 eV. That study's energy at a charge of −1 isn't plain r²SCAN's, whose self-interaction tends to spread a carrier. The trapped hole's energy is taken from its orbital, as calculated in the same structure without that carrier.", "At a charge of −2, its 6 nearest S (at first 2.85 Å away) move about 0.1 Å outwards. At a charge of +2, one S atom nearby moves 2.4 Å, into the empty site, and then has 2 S at 2.12 Å.", "With self-interaction taken out, the study in r²SCAN traps a hole 1.01 eV from the valence-band top, at a charge of −1. Methods can differ by half an eV or more on such a carrier, even on one structure.", "These further numbers aren't settled. A state at a charge of −1 isn't counted, since a carrier is bound less than in r²SCAN with its self-interaction taken out. If it is counted, then by HSE06's own states, at +4, +3, +2, +1, 0, −1 and −2, the metastable (−1/−2) lies 0.57 eV above the valence-band top, and (+2/−2) lies 0.76 eV above the valence-band top. The energy of so spread a hole depends on the cell. At its one k-point, the perfect crystal's highest filled level lies 0.19 eV below the valence-band top, and the hole gains up to 0.10 eV by exchange with itself.", "HSE06 often makes so wide a gap too narrow, by a few tenths of an eV or, in the widest, by over 2 eV, so levels may lie further from one edge or both than is given, and one just inside the true gap may be missed."]}, "run_times": {"this_property": ["Our DFT code, r²SCAN single point (2 atoms, 6×6×6 k-mesh): 4 s on 4 vCPUs (AMD EPYC).", "Our DFT code, HSE06 single point (2 atoms, 6×6×6 k-mesh): 4 s on 16 vCPUs (AMD EPYC).", "Our DFT code, r²SCAN single point with band energies (2 atoms, 7×7×7 k-mesh, bands at 4 k-points): 4 s on 4 vCPUs (AMD EPYC).", "Our DFT code, r²SCAN DFPT Γ-point phonons, permittivity and Born charges with their ground state (2 atoms, 6×6×6 k-mesh, further k-points of its own for the field's response): 8 s on 4 vCPUs (AMD EPYC).", "pydefect, finite-size charge corrections, 42 runs: 2 to 4 s each on 4 vCPUs, summing to 99 s.", "Its runs, timed or not, include those on the perfect crystal, and the semilocal search for the defect's structures."]}}